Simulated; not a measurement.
{"formula": "NaNO3", "space_group": "R-3c", "property": "spin–orbit splittings at the band edges", "method": {"name": "r²SCAN with spin–orbit coupling", "program": "dft", "known_error": "In our tests on 11 semiconductors with no atom heavier than tellurium, r²SCAN's split-off energies were typically 5% under the measured ones (in Carrier and Wei, arXiv:cond-mat/0403409), while its gaps are usually too narrow, and its spin splittings have had only one test against measurement (Sakano et al., arXiv:1205.3005)."}, "notes": ["The bands, and so the gap, were made self-consistent with spin–orbit coupling, with no atom moved.", "The crystal has an inversion, which with time reversal keeps every level twofold, so no band's spins are split.", "Coordinates of k are in the reciprocal axes of the conventional cell.", "The remaining notes are on the crystal's structure and ground state.", "The gap in r²SCAN is typically 20 to 30% too narrow, by our tests."], "values": {"r²SCAN_gap_without_the_coupling_eV": 3.65, "r²SCAN_gap_with_the_coupling_eV": 3.65, "valence_top_at": "near k = (0.33, 0.33, 0)", "conduction_bottom_at": "Γ", "valence_spin_splitting_meV": 0, "valence_spin_splitting_coefficient_α_eV_Å": 0, "conduction_spin_splitting_meV": 0, "conduction_spin_splitting_coefficient_α_eV_Å": 0}, "structure": {"cell": {"a": 5.075, "c": 16.39}, "sites": [["Na", "6b", 0, 0, 0], ["N", "6a", 0, 0, 0.25], ["O", "18e", 0.2466, 0, 0.25]], "relaxed_in": "r²SCAN", "starting_structure": "a measured one from the Crystallography Open Database"}, "ground_state": {"method": "r²SCAN", "program": "dft", "energy_above_hull_meV_per_atom": 0, "magnetic_order": "none"}, "notes_on_the_results": {"notes": ["Without the coupling, neither edge is a threefold level that lies clear of the other bands, so no split-off energy is given."]}, "run_times": {"this_property": ["r²SCAN+SOC single point with band energies (10 atoms, 108 k-points, with a search for the band edges over many further k-points): 4 s on 16 vCPUs (AMD EPYC)."]}}